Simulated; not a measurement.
{"material": "amorphous SiO₂/largely crystalline HfO₂ with an oxide layer of 50% Ga and 50% Li", "family": "dipole layers between amorphous silica and largely crystalline hafnia", "design": {"dopant": "Li", "codopant": "Ga", "share": 50}, "added_cations_1e14_per_cm2": {"Ga": 3.63, "Li": 3.63}, "method": "Learned potentials made this structure. NEP89 quenched the two films, and PET-MAD relaxed them, and then, with every mass set to 25 u, melted the middle of the stack at 5000 K, held it at 3200 K for 4.5 ps, cooled it to 1400 K in 9 ps and then to 100 K, and relaxed it. r²SCAN at 500 eV (PAW, Γ point, dipole correction) then relaxed it for up to 12 steps, towards 0.12 eV/Å. Atoms tagged 0 stayed where the potentials put them, and those tagged 2 moved as one body. The undoped stacks' and crystalline oxides' values were calculated beforehand in the DFT code, with the same PAW files. A threshold shift is the vacuum step of a blank, which is the same stack with a layer of HfO₂, less this stack's.", "check_against_measurements": "This method missed its check: for six elements, differences between mean shifts were 0.32 V off, where 0.25 was allowed and predicting no change gives 0.44. That supports a large change's direction, and not its size. The other quantities are unchecked. No measured shift was compared for Ga. No measured shift was compared for Li.", "limits": "There is no silicon channel, gate metal or fixed charge, and the layer was put at the interface by hand. The potentials have no explicit long-range electrostatics. PET-MAD's energies favour large dipoles more than r²SCAN's do, so it probably exaggerates differences between layers. The slab's free faces can set its gap. The melt's height is fixed by an assumed volume for each oxide, which the added thickness mostly repeats.", "note": "This is one small glass. Its step scatters from glass to glass by 0.6 to 1.2 V, depending on the layer, so only the mean of many is a prediction. A state's shares are as the DFT code divides it among the atoms, and another division would give other shares.", "zero_of_the_shifts": "The blank only adds HfO₂ to HfO₂, which should shift nothing, yet its vacuum step lies 0.26 ± 0.05 V from that of the stack with no layer, for an unknown cause. So the zero of these shifts is unsure by about that much, and those from the blank were mostly more negative than the measured ones.", "threshold_shift_of_all_cells_V": {"mean": -0.603, "standard_error": 0.082, "cells": 127, "mean_from_the_stack_with_no_layer": -0.336}, "r2SCAN": {"vacuum_step_hafnia_less_silica_eV": -1.526, "slab_gap_eV": 3.452, "highest_filled_state_shares": {"O": 0.93, "Si": 0.05, "Hf": 0.0, "Ga": 0.0, "Li": 0.02}, "lowest_empty_state_shares": {"O": 0.45, "Si": 0.01, "Hf": 0.48, "Ga": 0.05, "Li": 0.01}, "threshold_shift_V": -0.091, "largest_force_left_eV_per_angstrom": 0.102, "dopants": {"Ga": {"effective_coordination_number": 3.9, "oxygen_bond_angstrom": 1.841, "share_of_its_oxygens_on_Si": 0.43, "share_of_its_oxygens_on_Hf": 0.57}, "Li": {"effective_coordination_number": 3.0, "oxygen_bond_angstrom": 1.946, "share_of_its_oxygens_on_Si": 0.54, "share_of_its_oxygens_on_Hf": 0.54}}, "Si_O_Si_bridges": 43, "oxygens_on_one_Si": 10, "O_O_bonds": 0}, "structure_from_the_learned_potentials": {"cell_angstrom": [10.5, 10.5, 28.0], "elements": "O O O O Si O Si O O O O O Si O O Si Si Si O Si Si O O O Si O Si O O Si O O O Si O O O O O Si Si O O Si O O O O O Si Si O O O O O O Si Si O Si O O O Si Si O O Si O O Si O O Hf Hf O O O O O O O O O Hf Hf O Hf O Hf Hf Hf Hf O O Hf O Hf O O O O O O O O Hf Hf O Hf Hf Hf O O O Hf O O O O O O Hf O Hf O O O O O O Hf Hf O O O Hf O O O O Hf Hf Ga Li O Ga Li O O O Li O Ga O O Li O Ga", "tags": "1011000011011110101110010000111011011111000100010111010000001110010100101121121211222112121112222122121112122222112222212112111112122121111222121111111111111111", "positions_angstrom": [[2.036, 4.881, 9.616], [8.443, 6.073, 7.828], [4.486, 4.932, 13.412], [3.178, 6.16, 15.36], [9.724, 2.888, 8.31], [2.887, 0.908, 8.014], [4.263, 3.494, 6.982], [10.034, 6.24, 5.819], [0.584, 9.368, 10.204], [3.298, 1.166, 13.295], [4.219, 4.968, 6.315], [8.404, 6.289, 10.442], [3.738, 1.724, 9.116], [2.696, 7.25, 10.53], [2.464, 3.769, 14.724], [7.697, 0.242, 5.84], [4.004, 1.609, 11.939], [8.454, 5.959, 6.195], [7.129, 1.625, 10.911], [3.032, 5.172, 14.115], [5.021, 4.626, 11.889], [3.634, 6.554, 8.177], [2.22, 6.694, 6.013], [8.851, 3.235, 11.961], [1.938, 1.7, 6.928], [7.77, 4.581, 5.605], [6.352, 8.117, 6.099], [4.83, 7.526, 5.955], [7.643, 3.968, 9.64], [6.072, 0.528, 10.424], [0.062, 4.187, 13.707], [3.028, 2.708, 6.226], [8.91, 8.765, 8.906], [8.622, 5.248, 9.214], [8.655, 2.882, 7.122], [9.347, 2.006, 9.628], [6.582, 5.056, 11.968], [4.841, 2.999, 11.871], [3.022, 1.73, 10.593], [8.211, 2.728, 10.574], [7.491, 9.409, 8.483], [9.236, 10.458, 5.396], [0.541, 7.594, 7.913], [0.15, 9.272, 11.79], [6.641, 9.567, 5.367], [3.904, 3.24, 8.574], [10.012, 4.357, 8.944], [6.768, 9.704, 9.891], [6.643, 8.289, 7.682], [3.161, 5.944, 9.652], [9.006, 4.122, 13.32], [0.665, 7.742, 12.172], [7.672, 0.173, 7.474], [9.086, 9.501, 12.081], [0.144, 10.117, 7.681], [0.609, 8.67, 5.512], [5.844, 3.1, 6.811], [0.024, 8.908, 8.761], [0.727, 7.261, 6.313], [7.322, 1.73, 5.287], [7.677, 6.252, 11.924], [3.221, 8.399, 12.762], [4.432, 5.388, 10.612], [1.306, 0.767, 5.756], [0.179, 10.134, 6.05], [2.274, 7.349, 12.068], [0.671, 2.4, 7.729], [8.857, 5.706, 12.915], [3.73, 6.478, 6.579], [7.495, 7.1, 5.553], [5.203, 1.081, 9.182], [7.357, 3.101, 6.194], [5.194, 8.934, 19.084], [5.202, 0.078, 17.036], [7.507, 7.17, 22.284], [0.934, 3.52, 18.524], [10.199, 7.019, 17.045], [8.654, 1.92, 22.712], [4.993, 4.136, 16.857], [8.981, 3.672, 20.899], [2.3, 9.708, 15.338], [2.167, 5.918, 12.917], [3.404, 5.417, 22.71], [1.007, 3.668, 20.707], [0.968, 8.92, 22.665], [0.912, 0.245, 18.496], [8.901, 8.602, 16.678], [8.656, 8.918, 22.713], [6.114, 3.853, 18.502], [6.255, 3.672, 20.7], [3.76, 9.049, 16.809], [3.782, 5.745, 17.21], [0.992, 7.049, 18.587], [7.507, 3.67, 22.286], [3.41, 8.924, 22.709], [6.214, 8.922, 22.654], [4.846, 8.922, 21.179], [7.843, 0.898, 17.428], [10.098, 8.921, 21.19], [3.409, 1.921, 22.708], [2.158, 5.147, 18.277], [3.726, 3.67, 20.892], [5.048, 0.358, 11.664], [10.286, 1.685, 15.08], [2.607, 7.566, 17.63], [3.73, 7.171, 20.899], [10.358, 3.864, 16.731], [4.846, 1.922, 21.179], [7.51, 0.169, 22.286], [0.965, 1.922, 22.667], [10.098, 1.922, 21.191], [2.26, 3.669, 22.289], [6.444, 0.11, 18.616], [2.74, 10.164, 18.098], [8.979, 7.174, 20.894], [6.209, 5.421, 22.656], [2.26, 7.17, 22.29], [6.256, 7.169, 20.698], [1.008, 7.173, 20.706], [4.958, 5.53, 19.036], [3.729, 0.173, 20.892], [10.19, 5.362, 19.037], [10.369, 10.113, 16.817], [2.264, 0.17, 22.291], [6.696, 1.688, 15.026], [6.407, 7.269, 18.511], [7.474, 5.483, 18.864], [10.262, 1.901, 19.103], [7.678, 8.908, 18.32], [0.962, 5.425, 22.658], [7.726, 6.873, 16.744], [8.652, 5.423, 22.709], [4.843, 5.42, 21.181], [8.37, 2.166, 15.999], [6.214, 1.923, 22.653], [5.057, 7.364, 17.018], [4.759, 9.444, 14.848], [8.866, 5.362, 17.431], [9.83, 8.589, 14.682], [8.982, 0.17, 20.9], [1.008, 0.17, 20.71], [6.257, 0.17, 20.7], [0.488, 10.244, 14.813], [10.094, 5.424, 21.185], [0.761, 3.322, 15.136], [1.356, 3.401, 10.07], [7.612, 9.449, 15.156], [3.379, 9.875, 13.728], [3.739, 1.393, 17.859], [0.938, 10.248, 12.829], [7.728, 3.61, 17.248], [7.181, 7.605, 12.614], [0.227, 6.097, 13.167], [5.364, 1.96, 18.996], [8.276, 8.732, 13.531], [8.106, 3.742, 14.581], [1.977, 2.072, 17.802], [5.916, 3.566, 15.039], [0.11, 8.866, 19.072], [6.106, 0.025, 15.363]]}, "structure_after_r2SCAN": {"cell_angstrom": [10.5, 10.5, 28.0], "elements": "O O O O Si O Si O O O O O Si O O Si Si Si O Si Si O O O Si O Si O O Si O O O Si O O O O O Si Si O O Si O O O O O Si Si O O O O O O Si Si O Si O O O Si Si O O Si O O Si O O Hf Hf O O O O O O O O O Hf Hf O Hf O Hf Hf Hf Hf O O Hf O Hf O O O O O O O O Hf Hf O Hf Hf Hf O O O Hf O O O O O O Hf O Hf O O O O O O Hf Hf O O O Hf O O O O Hf Hf Ga Li O Ga Li O O O Li O Ga O O Li O Ga", "tags": "1011000011011110101110010000111011011111000100010111010000001110010100101121121211222112121112222122121112122222112222212112111112122121111222121111111111111111", "positions_angstrom": [[2.071, 4.912, 9.723], [8.443, 6.073, 7.828], [4.63, 5.084, 13.348], [3.296, 6.332, 15.256], [9.724, 2.888, 8.31], [2.887, 0.908, 8.014], [4.263, 3.494, 6.982], [10.034, 6.24, 5.819], [0.661, 9.425, 10.138], [3.371, 1.315, 13.296], [4.219, 4.968, 6.315], [8.483, 6.347, 10.388], [3.739, 1.729, 9.112], [2.746, 7.348, 10.456], [2.628, 3.916, 14.602], [7.697, 0.242, 5.84], [4.055, 1.736, 11.92], [8.454, 5.959, 6.195], [7.149, 1.663, 10.915], [3.171, 5.329, 14.025], [5.128, 4.739, 11.828], [3.634, 6.554, 8.177], [2.22, 6.694, 6.013], [8.9, 3.31, 11.924], [1.938, 1.7, 6.928], [7.77, 4.581, 5.605], [6.352, 8.117, 6.099], [4.83, 7.526, 5.955], [7.644, 3.998, 9.635], [6.094, 0.565, 10.42], [0.227, 4.29, 13.531], [3.028, 2.708, 6.226], [8.912, 8.772, 8.923], [8.64, 5.26, 9.204], [8.655, 2.882, 7.122], [9.345, 2.012, 9.624], [6.686, 5.168, 11.915], [4.901, 3.117, 11.814], [3.047, 1.783, 10.597], [8.229, 2.764, 10.566], [7.491, 9.409, 8.483], [9.236, 10.458, 5.396], [0.541, 7.594, 7.913], [0.247, 9.396, 11.717], [6.641, 9.567, 5.367], [3.904, 3.24, 8.574], [10.012, 4.357, 8.944], [6.771, 9.728, 9.894], [6.643, 8.289, 7.682], [3.187, 5.988, 9.659], [9.152, 4.26, 13.222], [0.766, 7.878, 12.142], [7.672, 0.173, 7.474], [9.185, 9.638, 11.986], [0.144, 10.117, 7.681], [0.609, 8.67, 5.512], [5.844, 3.1, 6.811], [0.024, 8.908, 8.761], [0.727, 7.261, 6.313], [7.322, 1.73, 5.287], [7.776, 6.368, 11.87], [3.343, 8.536, 12.65], [4.515, 5.493, 10.564], [1.306, 0.767, 5.756], [0.179, 10.134, 6.05], [2.37, 7.486, 11.997], [0.671, 2.4, 7.729], [8.991, 5.839, 12.826], [3.73, 6.478, 6.579], [7.495, 7.1, 5.553], [5.207, 1.095, 9.183], [7.357, 3.101, 6.194], [5.388, 9.142, 18.891], [5.407, 0.305, 16.854], [7.75, 7.384, 22.106], [1.147, 3.739, 18.334], [10.407, 7.23, 16.881], [8.898, 2.135, 22.533], [5.207, 4.347, 16.69], [9.224, 3.886, 20.72], [2.489, 9.837, 15.215], [2.298, 6.056, 12.835], [3.648, 5.631, 22.531], [1.25, 3.882, 20.528], [1.211, 9.134, 22.486], [1.136, 0.46, 18.326], [9.112, 8.824, 16.559], [8.899, 9.133, 22.534], [6.329, 4.057, 18.33], [6.498, 3.887, 20.521], [3.98, 9.25, 16.678], [3.994, 5.96, 17.073], [1.198, 7.254, 18.408], [7.75, 3.885, 22.107], [3.654, 9.138, 22.53], [6.457, 9.136, 22.475], [5.09, 9.137, 21.0], [8.059, 1.053, 17.258], [10.341, 9.135, 21.011], [3.653, 2.135, 22.53], [2.373, 5.362, 18.139], [3.969, 3.885, 20.713], [5.077, 0.45, 11.678], [10.448, 1.845, 14.94], [2.839, 7.781, 17.518], [3.974, 7.385, 20.72], [10.56, 4.082, 16.559], [5.089, 2.137, 21.0], [7.753, 0.384, 22.107], [1.209, 2.136, 22.488], [10.341, 2.136, 21.012], [2.503, 3.883, 22.11], [6.634, 0.31, 18.439], [2.966, 10.412, 17.931], [9.222, 7.388, 20.715], [6.453, 5.636, 22.478], [2.503, 7.385, 22.111], [6.5, 7.383, 20.519], [1.252, 7.388, 20.527], [5.18, 5.743, 18.868], [3.973, 0.388, 20.714], [10.397, 5.564, 18.855], [10.59, 10.314, 16.67], [2.508, 0.384, 22.112], [6.89, 1.884, 14.871], [6.626, 7.471, 18.326], [7.688, 5.693, 18.688], [10.5, 2.115, 18.928], [7.877, 9.111, 18.191], [1.205, 5.639, 22.479], [7.933, 7.092, 16.59], [8.895, 5.638, 22.53], [5.087, 5.634, 21.002], [8.558, 2.342, 15.856], [6.457, 2.138, 22.474], [5.274, 7.557, 16.841], [4.965, 9.599, 14.7], [9.068, 5.565, 17.251], [10.007, 8.796, 14.565], [9.226, 0.385, 20.721], [1.252, 0.384, 20.531], [6.501, 0.384, 20.521], [0.696, 10.413, 14.676], [10.337, 5.638, 21.006], [0.934, 3.461, 14.987], [1.338, 3.443, 10.144], [7.782, 9.63, 15.045], [3.563, 10.0, 13.614], [3.943, 1.632, 17.62], [1.058, 10.41, 12.688], [7.956, 3.77, 17.148], [7.308, 7.73, 12.551], [0.359, 6.216, 13.059], [5.576, 2.171, 18.82], [8.415, 8.867, 13.444], [8.288, 3.971, 14.533], [2.168, 2.305, 17.558], [6.081, 3.775, 14.898], [0.323, 9.078, 18.9], [6.29, 0.222, 15.186]]}, "run_times": ["melt and quench of 2 cells with the learned potential PET-MAD, 64 runs (160 atoms): 3,092 to 6,317 s each on 4 vCPUs (AMD EPYC, Intel Xeon).", "r²SCAN relaxation, 128 runs (160 atoms): 94 to 675 s each on 16 vCPUs (AMD EPYC, Intel Xeon).", "HSE06 single point, 4 runs (160 atoms): 408 to 799 s each on 16 vCPUs (AMD EPYC, Intel Xeon)."]}